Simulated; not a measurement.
{"formula": "Pt9CuSb2", "space_group": "P4/mmm", "property": "relaxed structure and formation energy", "method": {"name": "r²SCAN", "program": "our DFT code", "known_error": "On alloys and other crystals with few anions or none in our tests, it missed measured formation enthalpies by 0.05 eV per atom and volumes by 1.5% on average. Its competing phases and elements may have used any of our builds. Put on one zero, their energies agreed within 0.13 meV per atom in nine of ten, but about one magnetic run in fifty ended in another state."}, "notes": ["A learned potential took the relaxation's first steps, and DFT finished it. No distortion of lower symmetry was looked for, except any that an order of spins or orbitals brings, so the crystal may be unstable against one.", "The values with spin–orbit coupling rest on a further run, with no atom moved. All the others leave it out. In our tests on six compounds, our DFT code and VASP differed by 0.01 eV per atom on average in the coupling's effect on the formation energy.", "The hull is built from a list of measured and predicted phases of these elements, in the same method. Most of those were relaxed by a learned potential and then loosely by DFT, which in a few left the potential's cell as it was.", "In our tests the cohesive energies of 22 transition metals missed by 0.4 eV per atom on average, and a compound carries its elements' errors in proportion.", "The states at the Fermi level are averaged over about 0.1 eV.", "A label such as Pt1 counts that element's sites, in the structure's order.", "The formation energy is relative to fcc Pt, fcc Cu and rhombohedral Sb.", "Our list of phases has no other structure of this formula, so none was compared."], "structure": {"cell": {"a": 3.989, "c": 11.984}, "sites": [["Pt", "1a", 0, 0, 0], ["Pt", "2e", 0, 0.5, 0.5], ["Pt", "2g", 0, 0, 0.3349], ["Pt", "4i", 0, 0.5, 0.156], ["Cu", "1c", 0.5, 0.5, 0], ["Sb", "2h", 0.5, 0.5, 0.3151]], "relaxed_in": "r²SCAN", "before_relaxation": {"source": "a calculated one from the Alexandria database", "space_group": "P4/mmm", "cell": {"a": 4.025, "c": 12.105}, "sites": [["Pt", "1a", 0, 0, 0], ["Pt", "2e", 0, 0.5, 0.5], ["Pt", "2g", 0, 0, 0.3349], ["Pt", "4i", 0, 0.5, 0.1564], ["Cu", "1c", 0.5, 0.5, 0], ["Sb", "2h", 0.5, 0.5, 0.3156]]}}, "values": {"formation_energy_eV_per_atom": -0.177, "energy_above_hull_meV_per_atom": 48, "cohesive_energy_eV_per_atom": 5.19, "band_gap_eV": 0.0, "states_at_fermi_level_per_eV_per_atom": 0.5, "unenhanced_sommerfeld_coefficient_mJ_per_K2_per_mol_of_atoms": 1.18, "density_g_per_cm3": 17.97, "volume_Å3_per_atom": 15.89, "magnetic_order": "none", "formation_energy_with_spin_orbit_eV_per_atom": -0.143, "band_gap_with_spin_orbit_eV": 0.0, "states_at_fermi_level_with_spin_orbit_per_eV_per_atom": 0.5, "dimensions_of_bonding": 3, "is_polar": false, "nearest_neighbours_Å": {"Pt–Cu": 2.73, "Pt–Pt": 2.73, "Pt–Sb": 2.76}, "neighbours": {"Pt1": "8 Pt at 2.73 Å and 4 Cu at 2.82 Å [cuboctahedron]", "Pt2": "8 Pt (4 at 2.81 and 4 at 2.82 Å) and 4 Sb at 2.98 Å [cuboctahedron]", "Pt3": "8 Pt (4 at 2.81 and 4 at 2.93 Å) and 4 Sb at 2.83 Å [cuboctahedron]", "Pt4": "8 Pt (2 at 2.73, 4 at 2.82 and 2 at 2.93 Å), 2 Cu at 2.73 Å and 2 Sb at 2.76 Å [cuboctahedron]", "Cu": "12 Pt (8 at 2.73 and 4 at 2.82 Å) [cuboctahedron]", "Sb": "12 Pt (4 at 2.76, 4 at 2.83 and 4 at 2.98 Å) [cuboctahedron]"}, "shortest_distances_of_other_pairs_Å": {"Cu–Sb": 3.78, "Cu–Cu": 3.99, "Sb–Sb": 3.99}, "lowest_mixture_of_other_formulas": [{"formula": "Pt5Sb2", "space_group": "Cmcm", "share_of_atoms": 0.583, "formation_energy_eV_per_atom": -0.302, "structure_is_by_analogy": true}, {"formula": "Pt3Cu", "space_group": "Cmmm", "share_of_atoms": 0.25, "formation_energy_eV_per_atom": -0.141, "structure_is_from": "Alexandria"}, {"formula": "Pt7Cu", "space_group": "Fm-3m", "share_of_atoms": 0.167, "formation_energy_eV_per_atom": -0.082, "structure_is_from": "the Materials Project"}], "energy_above_that_mixture_meV_per_atom": 48}, "notes_on_the_results": {"notes": ["The relaxed crystal is itself among the listed phases, one from Alexandria.", "No lower state came from starting with parallel or opposed spins."]}, "run_times": {"relaxation_and_ground_state": ["The learned potential PET-MAD, first guess at the structure, which DFT may not use (12 atoms): 14 s on 4 vCPUs (Intel Xeon).", "Our DFT code, r²SCAN single point, 10 runs (12 atoms): from 14 s (243 k-points, light settings) to 39 s (243 k-points, spin-polarised, light settings) on 4 vCPUs (AMD EPYC), summing to 4.1 min.", "Our DFT code, r²SCAN single point, 2 runs (spin-polarised, light settings): 12 s (12 atoms, 243 k-points) and 16 s (24 atoms, 98 k-points) on 16 vCPUs (Intel Xeon).", "Our DFT code, r²SCAN relaxation (12 atoms, 196 k-points, 5 steps): 9 s on 16 vCPUs (AMD EPYC).", "Our DFT code, r²SCAN single point with band energies (12 atoms, 256 k-points, bands at 126 k-points): 14 s on 16 vCPUs (Intel Xeon).", "Our DFT code, r²SCAN single point with density of states (12 atoms, 150 k-points, 1,200-point k-mesh for the density of states): 21 s on 16 vCPUs (Intel Xeon).", "Our DFT code, r²SCAN+SOC single point with density of states (12 atoms, 150 k-points, 1,200-point k-mesh for the density of states): 43 s on 16 vCPUs (Intel Xeon).", "Together these used 48 vCPU-minutes."]}}